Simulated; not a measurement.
{"formula": "CaTi2N3", "space_group": "Immm", "property": "orbital make-up of the electronic states", "method": {"name": "r²SCAN, with Löwdin's projections of the states", "program": "our DFT code", "known_error": "In our tests on 61 crystals, our DFT code and VASP agreed within 0.05 eV on a centre and 1 point on a share nine times in ten, but another choice of orbitals often changes a share by 10 to 60% of itself, and typically moves a centre by 0.1 eV, or by 0.3 for an early metal's d and 0.7 for a metal's p."}, "notes": ["Our DFT code projects the states on free atoms' orbitals, made orthogonal by Löwdin's method, and our own script averages over energy, so counts and shares are approximate.", "A shell's centre is the mean energy of the middle 80% of its filled states, over all its element's atoms, and its marks are the means around their 10% and 90% points. Its count includes its share of the bonds, so a formally empty shell has one too.", "What a shell has below the lowest energy that is counted, as in the 2s bands of N, O and F, is left out, so its count can be short.", "Energies are from the Fermi level, and states are counted down to −12 eV. A shell may have gaps between its marks, so its centre is a mean and needn't be a level. Weight in a distant band can pull a mark far out, and the centre too.", "Densities of states are of both spins, and are converged to about 5%, except beside narrow peaks and in dips. Those at the Fermi level are averaged over about 0.1 eV, so beside a steep edge they take in its tail.", "The rest of the states lies in shells that aren't named, such as most elements' outer s, or in no orbital, as between the atoms. Most metals' empty p shells aren't projected on, so their neighbours' counts and shares take in part of that weight.", "The empty d shell of Ca is projected on for the shares, and not for the counts.", "The d shell of Ca is wide enough to take in part of the neighbours' states, so its weight at the Fermi level can be too high."], "structure": {"cell": {"a": 3.328, "b": 4.156, "c": 10.284}, "sites": [["Ca", "2a", 0, 0, 0], ["Ti", "4i", 0, 0, 0.3121], ["N", "2c", 0.5, 0.5, 0], ["N", "4j", 0.5, 0, 0.2024]], "relaxed_in": "r²SCAN", "starting_structure": "a calculated one from the Alexandria database"}, "values": {"filled_shells": {"Ti 3d": {"electrons_per_atom": 2.4, "centre_eV": -4.05, "lower_mark_eV": -5.9, "upper_mark_eV": -0.4}, "N 2p": {"electrons_per_atom": 4.3, "centre_eV": -4.34, "lower_mark_eV": -5.9, "upper_mark_eV": -2.4}}, "states_at_the_fermi_level_per_eV_per_atom": 0.42, "mean_states_per_eV_per_atom_in_ranges_from_the_fermi_level": {"−1.5 to 0 eV": 0.11, "−0.3 to 0 eV": 0.39, "0 to 0.3 eV": 0.27, "0 to 1.5 eV": 0.4}, "shares_at_the_fermi_level_percent": {"Ti 3d": 74, "Ca 3d": 15, "N 2p": 7, "the rest": 5}, "states_at_the_fermi_level_per_eV_per_atom_of_its_element": {"Ca 3d": 0.38, "Ti 3d": 0.93, "N 2p": 0.055}}, "ground_state": {"method": "r²SCAN", "program": "our DFT code", "energy_above_hull_meV_per_atom": 28, "magnetic_order": "none"}, "notes_on_the_results": {"notes": ["Within 1.5 eV of the Fermi level the density of states, per eV and atom and averaged over about 0.1 eV, is highest (0.90) at +1.40 eV. Unaveraged, it is under 0.002, as in a gap or a very light band, from about −1.42 to −0.92 eV."]}, "run_times": {"this_property": ["Our DFT code, r²SCAN single point with density of states, 2 runs (6 atoms, 11×11×11 k-mesh, 21×21×21 k-mesh for the density of states): 18 to 21 s each on 16 vCPUs (AMD EPYC).", "Of these, the runs added for the analysis of the shells (methods run: r²SCAN) used 4.8 vCPU-minutes.", "Of these, the runs added for the analysis of the Fermi level (methods run: r²SCAN) used 5.6 vCPU-minutes.", "A calculation may also rest on runs that weren't added for it."]}}